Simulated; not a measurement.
{"formula": "La2Ir5P2", "space_group": "P4/mmm", "property": "electric field gradients and quadrupole couplings", "method": {"name": "r²SCAN", "program": "dft", "known_error": "These runs use's own PAW data, which differ from the ground state's."}, "notes": ["The gradients are for atoms at rest. Vzz is the tensor's principal value of largest size. A coupling is the size of eQVzz/h, for the isotope's tabulated quadrupole moment Q (Stone, IAEA, INDC(NDS)-0833, 2021). A site's number counts its element's sites in the structure's order.", "Spin–orbit coupling is left out, which can move the gradients at and beside Ir. In our tests it moved some heavy elements' by next to nothing, and Bi's in Bi₂Se₃ by over half."], "caution": "Some of these results are doubtful; see the notes after them.", "values": {"sites": {"La1": {"Vzz_1e21_V_per_m2": -3.84, "asymmetry": 0.0, "isotope": "139La", "quadrupole_coupling_size_MHz": 19.1, "highest_NQR_line_MHz": 4.1}, "La2": {"Vzz_1e21_V_per_m2": -16.0, "asymmetry": 0.0, "isotope": "139La", "quadrupole_coupling_size_MHz": 79.7, "highest_NQR_line_MHz": 17.1}, "Ir1": {"Vzz_1e21_V_per_m2": -9.76, "asymmetry": 0.0, "Vzz_axis": "along c (towards a neighbouring P)", "isotope": "191Ir", "quadrupole_coupling_size_MHz": 193, "highest_NQR_line_MHz": 96.3}, "Ir2": {"Vzz_1e21_V_per_m2": -9.94, "asymmetry": 0.73, "Vzz_axis": "at right angles to c", "isotope": "191Ir", "quadrupole_coupling_size_MHz": 196, "highest_NQR_line_MHz": 106}, "P": {"Vzz_1e21_V_per_m2": 5.7, "asymmetry": 0.0}}}, "structure": {"cell": {"a": 4.149, "c": 9.173}, "sites": [["La", "1a", 0, 0, 0], ["La", "1b", 0, 0, 0.5], ["Ir", "1c", 0.5, 0.5, 0], ["Ir", "4i", 0, 0.5, 0.2395], ["P", "2h", 0.5, 0.5, 0.3502]], "relaxed_in": "r²SCAN", "starting_structure": "a calculated one from the Alexandria database"}, "ground_state": {"method": "r²SCAN", "program": "dft", "energy_above_hull_meV_per_atom": 143, "magnetic_order": "none"}, "notes_on_the_results": {"notes": ["By Löwdin's projections in the DFT code, Ir1's d orbitals hold 8.11 electrons, and dxy + dx²−y² − (dxz + dyz)/2 − dz² is +0.08, with z along the axis of Vzz; Ir2's d orbitals hold 8.03 electrons, and dxy + dx²−y² − (dxz + dyz)/2 − dz² is +0.24, with z along the axis of Vzz. These counts move charge from anions to cations, so they compare only between sites with like neighbours, and to about 0.03 electron. A positive imbalance makes Vzz more positive, but uneven p orbitals, which aren't counted, often outweigh it.", "The gradient at Ir1 and Ir2 is less sure than the known error says.", "At La1, La2 and P, a coarser mesh of k-points may change the gradient by up to a quarter, or by 0.04 × 10²¹ V/m² where it is small."]}, "run_times": {"this_property": ["r²SCAN single point with electric field gradients (9 atoms, 2,352 k-points): 81 s on 4 vCPUs (Intel Xeon).", "r²SCAN single point with electric field gradients on a coarser k-mesh as a check (9 atoms, 1,210 k-points): 68 s on 4 vCPUs (Intel Xeon).", "r²SCAN single point (9 atoms, 576 k-points): 34 s on 4 vCPUs (Intel Xeon).", "Together these used 12 vCPU-minutes."]}}